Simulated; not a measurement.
{"formula": "SiC6N4H8F6", "space_group": "Cmmm", "property": "effective masses", "method": {"name": "r²SCAN+rVV10 without spin–orbit coupling or phonons, as the bare bands' conductivity masses, averaged over each edge's carriers at 300 K", "program": "The DFT code and BoltzTraP2 26.3.1", "known_error": "We have no test on crystals of molecules or on bands as narrow as its electrons', whose masses depend strongly on the functional, and whose real carriers often hop as small polarons."}, "notes": ["A carrier's mass is the harmonic mean over directions.", "The distance to the next band is the least at one k-point, among the states within 0.1 eV of the edge.", "Values are capped at 50 mₑ. A heavier mass is only rough, and the interpolation's noise can make it far too light.", "Coordinates of k are in the reciprocal axes of the conventional cell.", "The remaining notes are on the crystal's structure and ground state.", "In a crystal of molecules, the gap in r²SCAN+rVV10 was typically 35 to 45% narrower than by G₀W₀ in our tests."], "values": {"electron_mass_mₑ": 4.3, "electron_masses_by_direction_mₑ": {"along b": 2.9, "along a": 3.5, "along c": 14}, "electron_density_of_states_mass_mₑ": 4.6, "effective_density_of_conduction_states_at_300_K_per_cm3": 2.5e+20, "conduction_bottom_at": "zone-boundary point k = (0, 0, 0.5)", "distance_to_the_next_conduction_band_eV": 0.9, "hole_mass_mₑ": 1.6, "hole_masses_by_direction_mₑ": {"along b": 0.71, "along a": 2.1, "along c": "over 50"}, "hole_density_of_states_mass_mₑ": 3.3, "effective_density_of_valence_states_at_300_K_per_cm3": 1.5e+20, "valence_top_at": "Γ", "distance_to_the_next_valence_band_eV": 1.16}, "structure": {"cell": {"a": 6.262, "b": 10.718, "c": 6.721}, "sites": [["Si", "2a", 0, 0, 0], ["C", "4j", 0, 0.4326, 0.5], ["C", "8n", 0, 0.3538, 0.3343], ["N", "8n", 0, 0.2366, 0.4003], ["H", "8n", 0, 0.1537, 0.3231], ["H", "8n", 0, 0.3746, 0.1775], ["F", "4g", 0.2673, 0, 0], ["F", "4i", 0, 0.1571, 0], ["F", "4k", 0, 0, 0.2586]], "relaxed_in": "r²SCAN+rVV10", "starting_structure": "a measured one from the Crystallography Open Database"}, "ground_state": {"method": "r²SCAN+rVV10", "program": "dft", "energy_above_hull_meV_per_atom": 196, "magnetic_order": "none"}, "notes_on_the_results": {"notes": ["Holes, whose edge lies at Γ: 0.71 mₑ along b, 2.07 along a and 240 along c, with a harmonic mean of 1.59. Their density-of-states mass, with all bands and valleys, is 3.33 mₑ. At the edge's own wavevector, the next band lies 1.27 eV lower. Among the states within 0.1 eV of the edge, that vertical distance falls to about 1.16 eV."]}, "run_times": {"this_property": ["r²SCAN+rVV10 single point with band energies, 5 runs (25 atoms, 48 k-points): from 7 s (bands at 48 k-points) to 13 s (bands at 320 k-points) on 16 vCPUs (AMD EPYC), summing to 54 s.", "BoltzTraP2, band interpolation and Boltzmann transport (25 atoms, 2 bands, 536 irreducible k-points): 3 s on 4 vCPUs (AMD EPYC).", "Together these used 15 vCPU-minutes."]}}